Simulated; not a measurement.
{"step": "SiCl4* → SiCl3* + Cl*", "covered_by": "F*, 18 in the cell, or 13.2 a nm²", "face": "C54-TiSi₂(111)", "about": "Part of a network of reactions for the thermal atomic layer deposition of TiSi2 on itself. The slab was cut from the crystal at rev-vdW-DF2's lattice (a = 4.805, b = 8.267, c = 8.541 Å), and is 6.9 Å thick, with its lowest 42% of atoms held and Si outermost. In rev-vdW-DF2 it had the lowest surface energy of 26 endings of 9 low-index faces that aren't polar, each in its smallest cell, at chemical potentials midway between those of the film's equilibria with its two neighbouring solids. In rev-vdW-DF2's tests of this slab with Cl, CO and an adatom, a finer k-mesh than the energies' moved an energy of adsorption by up to 0.01 eV (1.1%), a wider cell (where the site was the same) by 0.006 eV (0.5%), and more held layers by 0.04 eV (3.5%), where the percentages are of those energies' mean size. The film is taken to be this form of the crystal, though it may grow in another, or be amorphous.", "method": "Plane-wave PAW DFT in our DFT code. rev-vdW-DF2 made the structures and vibrations, from starts that learned potentials proposed, and r²SCAN+rVV10, optB88-vdW and RPBE are single points on those structures. optB88-vdW is close kin to rev-vdW-DF2, so their agreement shows little. RPBE has no dispersion, so it binds large fragments too weakly, to the slab and to each other. A star marks what is adsorbed. Energies are electronic, with no zero-point energy unless they say so. PET-MAD ran with D3 dispersion. The slab is Ti24Si48, with its lowest 30 atoms held, in a cell of 1.36 nm² by 27.5 Å, with a dipole correction. Its k-mesh is 2×2 shifted for structures and 3×3 for energies, which are extrapolated from a Gaussian smearing of 0.2 eV. Each energy had a search for lower electronic states. rev-vdW-DF2's also tested for a magnet, and the other methods have spin only where it found one. In a bond or a structure the slab's atoms are marked (s) and the layer's (l), and z is from the slab's highest atom under the layer alone. Atoms count as bonded within 1.22 times the sum of their covalent radii plus 0.1 Å, and hollows of different stacking aren't told apart. Wavenumbers are with the slab held still, so by the reduced mass the stretch of a bond to one of its atoms is too low, by up to about half where that atom is much the lighter. The layer is held still too, so the stretch of a heavy atom's bond to one of its light atoms can be several times too low. The layer's copies are spectators, and whatever the equation names is added to them. Every structure has that same count, which stay whole on the slab but are arranged anew, and its energy is taken against the layer alone, as its own search arranged it, which needn't be the lowest way. What is added can squeeze the spectators into the rest of a small cell, which can cost more than on a wide face at this coverage. Only a metal atom that is added, bare or in a complex, may bond to spectators, and not if one of its ligands is their like. Any other bond to one counts as another species, and so as another step. Whether such a layer would form, or last at a process's temperature, isn't tested here. Each reactant and product is at its lowest found, in a cell of its own with the whole layer. But SiCl4* was sought by landing the free molecule, so a lower form may lie behind a barrier. A path may pass through such a form, and the values still count from the given one.", "the_layer_alone_in_rev-vdW-DF2": {"copies_by_their_bonds": {"F to 1 Si and 1 Ti": 10, "F to 1 Si": 8}, "it_rebuilds_the_face": "It moves atoms of the slab by up to about 1.6 Å."}, "search": "The learned potential PET-MAD began 18 scans and 40 guesses with the bonds half made, tried tops in 64 further arrangements of the spectators, and refined the lowest. DFT tried 2 of its lowest paths, and a lower one may exist. Moves between sites, of the spectators too, are taken to be faster than the step.", "known_errors": ["Against 15 barriers of small molecules on Ru, Rh, Ir and NiAl, derived from measurements (three are those of functionals that match molecular beams, one of them RPBE), the mean absolute error was 0.41 eV (46% of the mean size) in rev-vdW-DF2, 0.50 (55%) in r²SCAN+rVV10, 0.35 (39%) in optB88-vdW and 0.16 (18%) in RPBE. On average rev-vdW-DF2 put the 7 from the gas 0.56 eV (77%) too low, the 5 splittings on the surface 0.29 eV (31%) too low and the 3 recombinations 0.28 eV (22%) too high. In rev-vdW-DF2, 29 differences between them of over 0.2 eV (0.87 on average) were 58% off, and 86% had the right sign. So rev-vdW-DF2 missed our pass mark (0.2 eV and 25%, with differences under 50% off and 85% right in sign). RPBE met it. Trends between faces are barely tested. No measured case had a halogen, a precursor or a large ligand, or was on Mo or a silicide.", "That check is of clean faces. Among spectators only two values were checked, water's binding among O on Ru and CO's barrier to burning among O on Rh (with 0.44 of a layer, against the measured 0.5), and the mean absolute error was 0.18 eV (20% of the mean size) in rev-vdW-DF2, 0.33 (37%) in r²SCAN+rVV10, 0.18 (21%) in optB88-vdW and 0.27 (30%) in RPBE. These are too few for a pass.", "A lower arrangement may exist. A fragment that is no step's reactant has seldom had such a start.", "Of 161 random states and tops on covered faces, a search twice as long from another seed found one lower by over 0.1 eV for 29 (18%), by 1.12 eV at most, and only a higher one for 25. It found one for 1 of the 2 that had none.", "In 14 random cases with no spin in the narrower cells, VASP's r²SCAN+rVV10 gave the saddles' heights over their two ends within 0.008 eV of this program's on average (1.0% of their mean size), and 0.04 eV at worst."], "outcome": "The top is a saddle that was converged on DFT's forces, with a negative curvature along its mode. DFT relaxations from its two sides gave the structures before and after it. Those could stop at 0.05 eV/Å, so either may be a shelf and no true minimum.", "top_above_the_free_molecule_eV": {"covered": {"r²SCAN+rVV10": 1.54, "optB88-vdW": 1.26, "RPBE": 2.64, "signs": "agree"}, "clean": {"rev-vdW-DF2": 0.22, "r²SCAN+rVV10": 0.36, "optB88-vdW": 0.17, "RPBE": 1.13}}, "rise_of_the_top_from_the_clean_face_eV": {"optB88-vdW": 1.09, "RPBE": 1.51, "signs": "agree"}, "in_rev-vdW-DF2": {"apart": {}, "along_the_path": {"before": {"eV_against_the_top_on_the_structures_mesh": -1.85, "parting_Si2–Cl4_Å": 2.04, "bonded": "it lies clear of the slab"}, "top": {"eV_against_the_top_on_the_structures_mesh": 0.0, "parting_Si2–Cl4_Å": 2.53, "bonded": "Si to 1 Si; Cl to 1 Ti"}, "after": {"eV_against_the_top_on_the_structures_mesh": -0.39, "parting_Si2–Cl4_Å": 3.37, "bonded": "Si to 1 Si; Cl to 1 Ti"}}, "at_the_top": {"bonds_to_the_slab_Å": {"Si2–Si(s)": [2.78], "Cl4–Ti(s)": [2.45]}, "own_bonds_Å": {"Cl1–Si2": 2.06, "Si2–Cl3": 2.05, "Si2–Cl4": 2.53, "Si2–Cl5": 2.06}, "bader_charge_e": -0.3, "bader_charges_e": {"Cl1": -0.68, "Si2": 2.29, "Cl3": -0.68, "Cl4": -0.55, "Cl5": -0.67}, "work_function_eV": {"the_layer_alone": 6.34, "with_it": 6.36}, "wavenumbers_cm-1": "108i 22 45 69 81 97 131 146 156 193 221 252 428 517 561", "to_the_nearest_spectators_Å": ["Cl4–F(l) 2.91", "Cl4–F(l) 2.92", "Cl3–F(l) 2.93"], "structure_Å": "Cl1 0.00 0.00 3.16; Si2 -0.98 -0.97 1.62; Cl3 -0.63 -2.96 1.95; Cl4 0.85 0.05 0.20; Cl5 -2.94 -0.46 1.99; Si(s) -1.40 -1.16 -1.12; Ti(s) 0.38 0.47 -2.16; F(l) 1.97 2.72 0.57; F(l) 2.92 -1.78 -0.76; F(l) -0.56 -4.18 -0.72"}}, "notes": ["In rev-vdW-DF2 the reactant's state has a rearranged layer and slab, which by themselves lie 1.06 eV below those against which the top is taken. The path wasn't joined to it, so no energy or rate is taken from that state."], "doubts": ["Some of these results are doubtful; see the notes after them."], "notes_on_the_results": {"doubts": ["The top, with the layer, moves an atom of the slab by about 2.14 Å, so it doesn't simply lie on the face as that was cut.", "The layer itself may not last. In rev-vdW-DF2 a structure of it in which one of the slab's atoms left its site lay 0.96 eV lower, and was set aside."]}, "run_times": ["a search for a fragment's layers with the learned potential PET-MAD (102 atoms): 4,499 s on 16 vCPUs (AMD EPYC).", "anneals by molecular dynamics, and relaxations with a learned potential, and not DFT (90 atoms): 86 s on one shared H100.", "relaxations with a learned potential, and not DFT (90 atoms): 2 s on one shared H100.", "rev-vdW-DF2 relaxation of a slab in our DFT code, 5 runs (90 atoms): 73 to 214 s each on 16 vCPUs (AMD EPYC).", "rev-vdW-DF2 single point on a slab in our DFT code, with a search for lower electronic states, 6 runs (90 to 95 atoms): 25 to 459 s each on 16 vCPUs (AMD EPYC, Intel Xeon).", "a search for a fragment's poses with the learned potential PET-MAD (77 atoms): 697 s on 16 vCPUs (AMD EPYC).", "a search for a step's saddles with the learned potential PET-MAD, 2 runs (77 to 95 atoms): 1,128 to 1,389 s each on 16 vCPUs (AMD EPYC, Intel Xeon).", "a search for a fragment's poses among spectators with the learned potential PET-MAD (95 atoms): 1,357 s on 16 vCPUs (AMD EPYC).", "rev-vdW-DF2 search for a saddle and its ends in our DFT code, with the learned potential PET-MAD choosing the steps (95 atoms): 1,395 s on 16 vCPUs (Intel Xeon).", "r²SCAN+rVV10 single point on a slab in our DFT code, with a search for lower electronic states, 3 runs (90 to 95 atoms): 131 to 167 s each on 16 vCPUs (AMD EPYC).", "optB88-vdW single point on a slab in our DFT code, with a search for lower electronic states, 3 runs (90 to 95 atoms): 43 to 219 s each on 16 vCPUs (AMD EPYC, Intel Xeon).", "RPBE single point on a slab in our DFT code, with a search for lower electronic states, 3 runs (90 to 95 atoms): 36 to 50 s each on 16 vCPUs (AMD EPYC, Intel Xeon).", "rev-vdW-DF2 force constants of an adsorbate by finite differences in our DFT code (95 atoms): 1,534 s on 16 vCPUs (Intel Xeon)."]}